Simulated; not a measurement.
{"material": "amorphous Al₂Zr₂O₇ on 3C-SiC", "family": "amorphous insulators on silicon, germanium and other cubic channels", "design": {"channel": "3C-SiC", "host": "Al", "guest": "Zr", "share": 0.5, "nitrogen": 0}, "what": "one cell of amorphous Al₂Zr₂O₇", "formula": "Al20Zr20O70", "method": "Quenched from the melt with the learned potential PET-MAD, which also gave the vibrations, and relaxed with its cell in r²SCAN (our DFT code). The gap with vibrations is from one snapshot, so its difference from the gap at rest is noisy. A gap is at Γ. It passes over one filled level for every 20 anions, and up to as many empty ones that are spread over fewer than ten atoms. The optical permittivity is from r²SCAN in VASP.", "check_against_measurements": {"summary": "This method failed its check, against internal photoemission from one group on 12 channels and photoemission from seven groups on silicon. Between channels, a change in the insulator's conduction edge over the channel's valence edge was 0.68 eV off (root mean square), where 0.5 was allowed and predicting no change gives 0.70. A change of insulator was 0.69 eV off for electrons, against 0.64, and 0.87 for holes, against 0.92. Without silica, both were about twice as far off as predicting no change. Against internal photoemission, the conduction edges of insulators other than silica lay 0.5 eV too low on silicon, on average, and 0.5 eV too high on germanium. Barriers for holes were 0.7 eV too high on average, and Al₂O₃'s and HfO₂'s on silicon 0.9 to 2.3 eV too high. Nine of the alloy channels weren't compared, SiGe among them. The channel's gap, which the barrier for electrons subtracts, is unchecked, as are the density, the permittivity and the bonds.", "properties": {}}, "caveats": ["By our own rule, a cell is partly crystallised if its cations' strongest Bragg peak is over half a perfect crystal's. Glassy ones have 0.15 to 0.4 of it, and some lie between.", "The hybrid's gaps of these glasses can miss those of real films by about 2 eV either way. Silica's is 9.9 eV against a measured 8.9 (Afanas'ev and Stesmans, 2000)."], "quench_ps": 14.7, "partly_crystallised": false, "density_g_cm3": 4.076, "optical_permittivity_zz": 3.495, "gap_ev": {"r2scan": 4.51, "hse06": 5.62, "dielectric_dependent_pbe0": 6.733, "dielectric_dependent_pbe0_with_vibrations": 6.335}, "cations": {"Al": {"anions_around": 4.4, "median_bond_angstrom": 1.797}, "Zr": {"anions_around": 6.15, "median_bond_angstrom": 2.113}}, "largest_force_left_ev_angstrom": 0.03, "structure_from_learned_potential": {"lattice_angstrom": [[11.257, 0.0, 0.0], [0.0, 11.257, 0.0], [0.0, 0.0, 11.257]], "sites_fractional": [["Al", 0.7936, 0.9108, 0.5723], ["O", 0.6763, 0.4559, 0.4927], ["O", 0.5721, 0.2704, 0.6017], ["Al", 0.8284, 0.47, 0.0856], ["O", 0.922, 0.3531, 0.4664], ["O", 0.0047, 0.4905, 0.2935], ["O", 0.1511, 0.2972, 0.1759], ["Zr", 0.2924, 0.1737, 0.0504], ["O", 0.67, 0.8956, 0.6899], ["O", 0.7027, 0.0253, 0.2253], ["O", 0.9454, 0.2228, 0.2524], ["O", 0.5981, 0.287, 0.1625], ["O", 0.3354, 0.7156, 0.7014], ["O", 0.4838, 0.8986, 0.8116], ["Zr", 0.7727, 0.8624, 0.3009], ["Al", 0.5503, 0.9743, 0.2183], ["Zr", 0.9669, 0.7198, 0.5257], ["O", 0.1618, 0.2682, 0.9622], ["Al", 0.4136, 0.8896, 0.9577], ["Zr", 0.0053, 0.2315, 0.0835], ["O", 0.0511, 0.9274, 0.782], ["Al", 0.1826, 0.2879, 0.6499], ["Al", 0.2437, 0.4284, 0.1705], ["O", 0.2802, 0.7968, 0.9523], ["Zr", 0.7534, 0.2151, 0.2326], ["O", 0.2304, 0.3988, 0.7633], ["O", 0.4718, 0.3432, 0.3832], ["O", 0.6105, 0.5522, 0.1124], ["O", 0.8801, 0.8055, 0.6688], ["Zr", 0.1886, 0.7906, 0.7832], ["Zr", 0.3523, 0.5465, 0.7682], ["O", 0.9446, 0.8556, 0.2132], ["O", 0.1548, 0.3944, 0.5292], ["O", 0.5679, 0.3535, 0.8312], ["Al", 0.448, 0.1786, 0.6118], ["Al", 0.8553, 0.3733, 0.8589], ["O", 0.1864, 0.5304, 0.067], ["Zr", 0.2656, 0.7532, 0.4996], ["O", 0.4429, 0.8224, 0.5309], ["O", 0.6639, 0.1233, 0.8597], ["O", 0.0165, 0.2637, 0.6492], ["Zr", 0.5425, 0.4202, 0.0124], ["Al", 0.255, 0.6787, 0.0614], ["O", 0.3784, 0.6762, 0.1527], ["O", 0.1211, 0.7436, 0.6205], ["Al", 0.288, 0.0681, 0.7883], ["Al", 0.608, 0.3186, 0.458], ["Zr", 0.5464, 0.7139, 0.139], ["Zr", 0.6208, 0.4398, 0.6804], ["O", 0.1695, 0.1486, 0.7365], ["Al", 0.825, 0.1077, 0.9484], ["O", 0.3075, 0.0298, 0.9377], ["O", 0.4483, 0.2335, 0.9861], ["Zr", 0.0157, 0.6609, 0.2468], ["Zr", 0.62, 0.7611, 0.8135], ["Al", 0.5304, 0.2046, 0.8592], ["O", 0.6994, 0.2188, 0.395], ["Zr", 0.2684, 0.0526, 0.3198], ["O", 0.283, 0.9369, 0.704], ["O", 0.9574, 0.3937, 0.0092], ["O", 0.7908, 0.4114, 0.2275], ["O", 0.0986, 0.7055, 0.3984], ["O", 0.9129, 0.5535, 0.5601], ["O", 0.1382, 0.7509, 0.1404], ["O", 0.7334, 0.7886, 0.1306], ["O", 0.4202, 0.5199, 0.9251], ["O", 0.4867, 0.0317, 0.577], ["O", 0.5796, 0.8279, 0.2878], ["O", 0.4215, 0.1485, 0.7632], ["O", 0.4617, 0.0198, 0.34], ["O", 0.8104, 0.2088, 0.0604], ["O", 0.5291, 0.7569, 0.9655], ["Zr", 0.0784, 0.3228, 0.3635], ["O", 0.8917, 0.8722, 0.4521], ["O", 0.9014, 0.2126, 0.8518], ["Zr", 0.0594, 0.9126, 0.0968], ["Zr", 0.3281, 0.4294, 0.4774], ["O", 0.8552, 0.6696, 0.3519], ["O", 0.8957, 0.6113, 0.0963], ["O", 0.7429, 0.4328, 0.9581], ["O", 0.3921, 0.3988, 0.137], ["O", 0.6824, 0.9196, 0.4593], ["O", 0.3312, 0.6036, 0.4549], ["O", 0.974, 0.0595, 0.0228], ["O", 0.5892, 0.6066, 0.7423], ["O", 0.7918, 0.3847, 0.7084], ["O", 0.8313, 0.9827, 0.8546], ["O", 0.248, 0.8993, 0.3974], ["Al", 0.841, 0.7405, 0.0301], ["Al", 0.7199, 0.0293, 0.7506], ["O", 0.2366, 0.4282, 0.3236], ["O", 0.1813, 0.6125, 0.8454], ["O", 0.1853, 0.0368, 0.1548], ["O", 0.4345, 0.4666, 0.6309], ["Al", 0.5265, 0.9303, 0.4521], ["O", 0.1631, 0.167, 0.3963], ["Al", 0.462, 0.2976, 0.2344], ["Al", 0.9345, 0.4046, 0.6263], ["Zr", 0.8329, 0.4858, 0.3896], ["Al", 0.4322, 0.9064, 0.6638], ["O", 0.3201, 0.2522, 0.57], ["O", 0.3668, 0.1764, 0.215], ["O", 0.474, 0.9399, 0.0919], ["O", 0.9816, 0.4485, 0.7876], ["Al", 0.91, 0.8485, 0.8212], ["O", 0.832, 0.0553, 0.6384], ["O", 0.7833, 0.748, 0.8827], ["Zr", 0.9875, 0.1088, 0.7321], ["Zr", 0.1192, 0.4469, 0.9002], ["O", 0.9726, 0.8117, 0.9667]]}, "structure_after_r2scan": {"lattice_angstrom": [[10.986, -0.101, -0.015], [-0.101, 11.178, 0.175], [-0.015, 0.175, 11.562]], "sites_fractional": [["Al", 0.7902, 0.9015, 0.5764], ["O", 0.6765, 0.4538, 0.4909], ["O", 0.5744, 0.2698, 0.5984], ["Al", 0.7753, 0.4933, 0.1009], ["O", 0.9208, 0.3525, 0.4663], ["O", 0.0043, 0.4962, 0.296], ["O", 0.1512, 0.3008, 0.1718], ["Zr", 0.2987, 0.18, 0.0532], ["O", 0.6614, 0.8743, 0.6898], ["O", 0.6998, 0.0225, 0.2333], ["O", 0.9422, 0.2301, 0.246], ["O", 0.6017, 0.2967, 0.1571], ["O", 0.3874, 0.7369, 0.7391], ["O", 0.5011, 0.9204, 0.8279], ["Zr", 0.771, 0.8562, 0.3058], ["Al", 0.5456, 0.967, 0.2304], ["Zr", 0.9765, 0.7214, 0.5375], ["O", 0.1732, 0.268, 0.9601], ["Al", 0.4159, 0.8964, 0.9647], ["Zr", 0.0057, 0.2343, 0.0772], ["O", 0.0549, 0.9179, 0.7859], ["Al", 0.1834, 0.2877, 0.6479], ["Al", 0.243, 0.4346, 0.1649], ["O", 0.2745, 0.8019, 0.9571], ["Zr", 0.7525, 0.2132, 0.2293], ["O", 0.2364, 0.3974, 0.7541], ["O", 0.4735, 0.3471, 0.3776], ["O", 0.6218, 0.5532, 0.103], ["O", 0.8847, 0.7996, 0.6755], ["Zr", 0.1978, 0.7945, 0.7839], ["Zr", 0.3693, 0.5506, 0.7613], ["O", 0.9449, 0.8639, 0.2166], ["O", 0.1556, 0.3937, 0.523], ["O", 0.5695, 0.3527, 0.8246], ["Al", 0.4472, 0.1776, 0.6175], ["Al", 0.8625, 0.378, 0.8622], ["O", 0.1879, 0.5336, 0.0552], ["Zr", 0.2639, 0.759, 0.4703], ["O", 0.4243, 0.8368, 0.5355], ["O", 0.6662, 0.1194, 0.8561], ["O", 0.013, 0.2612, 0.647], ["Zr", 0.5426, 0.4111, 0.9994], ["Al", 0.2525, 0.6826, 0.0656], ["O", 0.3756, 0.6646, 0.1576], ["O", 0.147, 0.7529, 0.6128], ["Al", 0.2867, 0.0728, 0.7993], ["Al", 0.6087, 0.3146, 0.4555], ["Zr", 0.546, 0.7161, 0.1407], ["Zr", 0.6234, 0.4378, 0.6724], ["O", 0.1654, 0.1482, 0.741], ["Al", 0.8204, 0.1048, 0.9431], ["O", 0.3124, 0.0348, 0.9454], ["O", 0.4632, 0.231, 0.985], ["Zr", 0.0061, 0.6669, 0.2475], ["Zr", 0.6042, 0.7503, 0.8218], ["Al", 0.5343, 0.2026, 0.8561], ["O", 0.6891, 0.2127, 0.3864], ["Zr", 0.2657, 0.0612, 0.3144], ["O", 0.2902, 0.9439, 0.7183], ["O", 0.9711, 0.3873, 0.989], ["O", 0.7831, 0.4158, 0.2364], ["O", 0.0909, 0.7039, 0.3993], ["O", 0.9147, 0.5541, 0.5571], ["O", 0.1355, 0.751, 0.1441], ["O", 0.7313, 0.7944, 0.1286], ["O", 0.4143, 0.5088, 0.9204], ["O", 0.5, 0.0325, 0.5972], ["O", 0.5797, 0.8161, 0.287], ["O", 0.4178, 0.1585, 0.7654], ["O", 0.4612, 0.0167, 0.3501], ["O", 0.8068, 0.197, 0.0593], ["O", 0.5172, 0.7548, 0.9712], ["Zr", 0.0749, 0.325, 0.358], ["O", 0.892, 0.8641, 0.4603], ["O", 0.8988, 0.2124, 0.8484], ["Zr", 0.0598, 0.9169, 0.0954], ["Zr", 0.3297, 0.4309, 0.4713], ["O", 0.8401, 0.6715, 0.3437], ["O", 0.8854, 0.6109, 0.1011], ["O", 0.7435, 0.4289, 0.9629], ["O", 0.3895, 0.3915, 0.1273], ["O", 0.6786, 0.911, 0.4626], ["O", 0.3372, 0.6073, 0.4504], ["O", 0.9761, 0.0599, 0.0148], ["O", 0.5822, 0.5913, 0.7538], ["O", 0.7942, 0.3875, 0.7121], ["O", 0.8283, 0.9774, 0.8524], ["O", 0.239, 0.8956, 0.3607], ["Al", 0.8341, 0.741, 0.03], ["Al", 0.7039, 0.0132, 0.7532], ["O", 0.2404, 0.4308, 0.3162], ["O", 0.1941, 0.6145, 0.8237], ["O", 0.1828, 0.0491, 0.1515], ["O", 0.4367, 0.4697, 0.621], ["Al", 0.5247, 0.9449, 0.4717], ["O", 0.1577, 0.1676, 0.3928], ["Al", 0.4666, 0.3038, 0.2332], ["Al", 0.9363, 0.4047, 0.6258], ["Zr", 0.8314, 0.4872, 0.3899], ["Al", 0.4373, 0.8949, 0.6814], ["O", 0.319, 0.2476, 0.5666], ["O", 0.3782, 0.174, 0.2138], ["O", 0.472, 0.9277, 0.1046], ["O", 0.9903, 0.4507, 0.7787], ["Al", 0.9084, 0.8424, 0.8259], ["O", 0.8209, 0.0453, 0.6427], ["O", 0.7753, 0.7418, 0.8859], ["Zr", 0.9802, 0.1076, 0.7339], ["Zr", 0.1306, 0.445, 0.891], ["O", 0.9686, 0.8128, 0.9728]]}, "run_times": ["r²SCAN and HSE06 on the channel's crystal in our DFT code (8 atoms): 9 s on 16 vCPUs (AMD EPYC).", "melt, quench and vibrations of the glass with PET-MAD, 6 runs (110 atoms): 1,083 to 4,447 s each on 4 vCPUs (AMD EPYC, Intel Xeon).", "r²SCAN relaxation of the glass in our DFT code, 6 runs (110 atoms): 102 to 348 s each on 16 vCPUs (AMD EPYC, Intel Xeon).", "levels of the glass in our DFT code, once with HSE06 and twice with dielectric-dependent PBE0, 6 runs (110 atoms): 188 to 1,112 s each on 16 vCPUs (AMD EPYC, Intel Xeon).", "melt and quench of the insulator on the channel with PET-MAD, 10 runs (238 atoms): 722 to 1,669 s each on 16 vCPUs (AMD EPYC, Intel Xeon).", "r²SCAN relaxation of the stack in our DFT code, 10 runs (238 atoms): 78 to 240 s each on 16 vCPUs (AMD EPYC, Intel Xeon)."]}